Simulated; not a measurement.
{"formula": "Ca5PdGa2", "space_group": "I4/mcm", "property": "optical response and colour of a metal", "method": {"name": "r²SCAN", "program": "dft", "known_error": "In our tests on 21 metals, its reflectance near 633 nm missed the measured one by 4 percentage points in the median, but by 19 to 28 in copper, TiN and AuAl₂, and in an earlier test by 38 in VN."}, "notes": ["The spectrum is that of independent particles, without local fields or spin–orbit coupling. The free electrons' damping isn't calculated, but taken as 0.1 eV. The transitions between bands are smeared by 0.1 eV, and their lifetimes, which would smooth peaks and dips, are left out.", "A reflectance is a flat surface's at normal incidence, and the colour is that of its mirror reflection in daylight. They and ε are means over polarisations. The film is free-standing and has that mean ε, and the sunlight is AM1.5G. The sphere is far smaller than the wavelength, and a value for a range is a mean over photon energy.", "The lowest plasmon is taken as the first energy at which ε₁ rises through zero with an ε₂ under 2, or under 5 if that zero is sharp. The strongest peak of energy loss can lie far higher. Over 8 eV ε₁ often grazes zero, so the plasmon can be many eV wide, and another zero could have counted. Its energy hasn't been tested against measurement."], "values": {"unscreened_plasma_energy_of_free_electrons_eV": 2.33, "least_unscreened_plasma_energy_over_polarisations_eV": 2.27, "polarisation_of_plasmon_and_onset": "none, as they are those of the mean ε", "lowest_plasmon_eV": 10.64, "interband_onset_eV": null, "reflectance_percent": {"450 nm": 58, "550 nm": 60, "633 nm": 62, "650 nm": 61}, "permittivity_at_633_nm": {"ε1": -8.1, "ε2": 14}, "interband_ε2": {"0.5 eV": 66, "0.75 eV": 45, "1 eV": 26, "1.25 eV": 20, "1.5 eV": 23, "2 eV": 13, "3 eV": 4.8, "5 eV": 4.4}, "plasmonic_quality_−ε1/ε2_at_633_nm": 0.58, "colour_CIELAB": {"L*": 82, "a*": 0, "b*": 2, "C*": 2}, "sunlight_absorbed_by_an_opaque_piece_percent": 39, "daylight_through_a_10_nm_film_percent": 36, "width_of_hyperbolic_range_eV": 0.0, "absorption_of_a_small_sphere_in_water_um2_per_um3": {"400 to 700 nm": 33, "700 to 1350 nm": 6.5}, "mean_interband_ε2_from_800_to_2500_nm": 33}, "structure": {"cell": {"a": 7.814, "c": 14.674}, "sites": [["Ca", "4c", 0, 0, 0], ["Ca", "16l", 0.1749, 0.6749, 0.1457], ["Pd", "4a", 0, 0, 0.25], ["Ga", "8h", 0.3862, 0.8862, 0]], "relaxed_in": "r²SCAN", "starting_structure": "a calculated one from the Alexandria database"}, "ground_state": {"method": "r²SCAN", "program": "dft", "energy_above_hull_meV_per_atom": 61, "magnetic_order": "none"}, "notes_on_the_results": {"notes": ["The free electrons' plasma energy is 2.33 eV (2.3 across c and 2.4 along c). The mean ε₁ first rises through zero at 3.95 eV, but with an ε₂ of 2.9 that is too damped to count as a plasmon. With such a loss a zero counts only if its width is under a fifth of its energy, and this one's width is 2.04 eV. The lowest zero that is sharp, or has little loss, is the plasmon at 10.64 eV.", "Up to 8 eV, the mean ε₂ of the transitions between bands has a local peak of 5.6 at 5.2 eV. It is already over 1 at 0.3 eV, the lowest energy that is looked at, so no onset is given. A clear window, in which it stays under 1 just above the plasmon, is looked for only where the plasmon lies under 5 eV.", "At 633 nm, depending on the polarisation, it reflects 65% across c and 56% along c, a contrast of 8 points by the unrounded values.", "Between 0.5 and 5 eV, a small sphere of it in water absorbs with its most prominent peak at 3.34 eV, where its cross-section for each volume is 117 μm² per μm³ and ε is −2.4 + 2.2i for the polarisation that absorbs most. The sphere's plasmon needs ε₁ near −3.5 and a small ε₂.", "From 4.94 eV to 5.25 eV, ε₁ is negative for one polarisation and positive for another, and that is the widest of several such stretches. But to count as hyperbolic it has to be larger in size than ε₂ in both, and no such range is 0.05 eV wide. Within that stretch it comes nearest at 5.19 eV, where ε is 0.74 + 5.7i across c and −0.53 + 4.5i along c."]}, "run_times": {"this_property": ["r²SCAN single point with independent-particle optics (16 atoms, 147 k-points, 277 bands, k·p interpolation between the k-points): 4.3 min on 4 vCPUs (Intel Xeon)."]}}